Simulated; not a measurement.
{"formula": "Mg2Cd3TeS4", "space_group": "I-4m2", "property": "orbital make-up of the electronic states", "method": {"name": "r²SCAN+rVV10, with Löwdin's projections of the states", "program": "our DFT code", "known_error": "In our tests on 61 crystals, our DFT code and VASP agreed within 0.05 eV on a centre and 1 point on a share nine times in ten, but another choice of orbitals often changes a share by 10 to 60% of itself, and typically moves a centre by 0.1 eV, or by 0.3 for an early metal's d and 0.7 for a metal's p."}, "notes": ["Our DFT code projects the states on free atoms' orbitals, made orthogonal by Löwdin's method, and our own script averages over energy, so counts and shares are approximate.", "A shell's centre is the mean energy of the middle 80% of its filled states, over all its element's atoms, and its marks are the means around their 10% and 90% points. Its count includes its share of the bonds, so a formally empty shell has one too.", "In our tests against measurement (in arXiv:1505.05245 and arXiv:2007.11150), r²SCAN put the d states of Zn and Cd 1.6 to 3.2 eV too high.", "Energies are from the valence-band top, and states are counted down to −17 eV. A shell may have gaps between its marks, so its centre is a mean and needn't be a level. Weight in a distant band can pull a mark far out, and the centre too.", "The shares of the highest filled and the lowest empty state are means over any states that are degenerate with them. Those within 0.3 eV can differ, since a flatter band nearby can outweigh that state.", "These states are calculated without spin–orbit coupling, which would split Te 5p.", "The remaining notes are on the crystal's structure and ground state.", "The gap in r²SCAN+rVV10 is typically 20 to 30% too narrow, by our tests."], "caution": "Some of these results are doubtful; see the notes after them.", "structure": {"cell": {"a": 4.211, "c": 28.911}, "sites": [["Mg", "4e", 0, 0, 0.4066], ["Cd", "2a", 0, 0, 0], ["Cd", "4e", 0, 0, 0.1875], ["Te", "2c", 0, 0.5, 0.25], ["S", "4f", 0, 0.5, 0.0495], ["S", "4f", 0, 0.5, 0.6375]], "relaxed_in": "r²SCAN+rVV10", "starting_structure": "a calculated one, made by putting other elements into a structure from the Materials Project or the Crystallography Open Database and relaxing it with the learned potential PET-OMat"}, "values": {"filled_shells": {"Cd 4d": {"electrons_per_atom": 10.0, "centre_eV": -8.3, "lower_mark_eV": -8.5, "upper_mark_eV": -8.0}, "Te 5s": {"electrons_per_atom": 1.9, "centre_eV": -10.74, "lower_mark_eV": -11.2, "upper_mark_eV": -6.8}, "Te 5p": {"electrons_per_atom": 5.1, "centre_eV": -1.92, "lower_mark_eV": -4.7, "upper_mark_eV": -0.3}, "S 3p": {"electrons_per_atom": 5.3, "centre_eV": -2.78, "lower_mark_eV": -4.6, "upper_mark_eV": -1.6}}, "shares_within_0.3_eV_of_the_valence_band_top_percent": {"Te 5p": 87, "S 3p": 6, "Cd 4d": 3, "the rest": 4}, "shares_within_0.3_eV_of_the_conduction_band_bottom_percent": {"S 3p": 7, "Te 5s": 5, "Te 5p": 2, "the rest": 85}, "shares_of_the_highest_filled_state_percent": {"Te 5p": 93, "Cd 4d": 3, "the rest": 4}, "shares_of_the_lowest_empty_state_percent": {"Te 5s": 6, "S 3p": 3, "the rest": 91}}, "ground_state": {"method": "r²SCAN+rVV10", "program": "our DFT code", "energy_above_hull_meV_per_atom": 51, "magnetic_order": "none"}, "notes_on_the_results": {"notes": ["The rest of the states lies in shells that aren't named, such as most elements' outer s, or in no orbital, as between the atoms. At the conduction-band bottom it is so large that the named shells are a poor description. Most metals' empty p shells aren't projected on, so their neighbours' counts and shares take in part of that weight."]}, "run_times": {"this_property": ["Our DFT code, r²SCAN+rVV10 single point with density of states (10 atoms, 6×6×6 k-mesh, 13×13×13 k-mesh for the density of states): 60 s on 16 vCPUs (AMD EPYC)."]}}